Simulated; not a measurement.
{"formula": "ZnTe", "space_group": "F-43m", "property": "the elastic constants, and the bulk, shear and Young's moduli", "method": {"name": "small strains, starting from the crystal as relaxed in r²SCAN+D4", "program": "our DFT code", "run_in": "r²SCAN+D4", "as_run": ["Our DFT code strained the relaxed crystal, in r²SCAN+D4."], "in_general": "The cell is strained slightly along each independent direction, its atoms are relaxed, and the elastic constants are read from the stresses, in the ground state's own method and magnetic order. The moduli are Hill's means for a dense polycrystal at 0 K. They say how a perfect crystal gives at first, and nothing of when it yields or breaks. Our DFT code, VASP or ABINIT gives the forces and stresses, and our own scripts fit the constants to them. Outside our DFT code they also relax the atoms, and they correct VASP's stress for its cutoff."}, "notes": ["Our DFT code strained the relaxed crystal, in r²SCAN+D4."], "structure": {"cell": {"a": 6.089}, "sites": [["Zn", "4a", 0, 0, 0], ["Te", "4c", 0.25, 0.25, 0.25]], "relaxed_in": "r²SCAN+D4", "starting_structure": "a measured one from the Crystallography Open Database"}, "values": {"bulk_modulus_in_GPa": 51, "shear_modulus_in_GPa": 25, "Young's_modulus_in_GPa": 66}, "notes_on_the_results": {"notes": ["Elastic constants in GPa (atoms relaxed under strains of about 1%): C₁₁ = 73.2, C₁₂ = 40.5, C₄₄ = 34.2.", "A polycrystal, by Hill's mean: bulk modulus 51.4 GPa, shear modulus 25.5 GPa, Young's modulus 65.5 GPa, Poisson's ratio 0.29.", "A scan of these strained cells with the program dftd4 found no sharp step in D4."]}, "run_times": {"this_calculation": ["Our DFT code, r²SCAN+D4 relaxation in a fixed cell for the elastic constants, 3 runs (2 atoms, 7×7×7 k-mesh): from 3 s (1 step) to 29 s (3 steps) on 4 vCPUs, summing to 41 s.", "dftd4, D4 dispersion coefficients under strain (2 atoms): 1 s on 4 vCPUs (AMD EPYC).", "Together these used 2.8 vCPU-minutes."]}}